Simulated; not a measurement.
{"formula": "KFeNpN3", "space_group": "P-1", "property": "effective masses", "method": {"name": "r²SCAN without spin–orbit coupling or phonons, as the bare bands' conductivity masses, averaged over each edge's carriers at 300 K", "program": "The DFT code and BoltzTraP2 26.3.1"}, "notes": ["A carrier's mass is the harmonic mean over directions.", "The distance to the next band is the least at one k-point, among the states within 0.1 eV of the edge.", "The moments are held in their order, which a real crystal may have lost at 300 K. Another order, even of nearly the same energy, can halve or double a heavy mass.", "Values are capped at 50 mₑ. A heavier mass is only rough, and the interpolation's noise can make it far too light.", "In reality an actinide's 5f bands are much changed by spin–orbit coupling and by correlation, which are left out, so the figures for any edge that is made of them are only a rough guide.", "The remaining notes are on the crystal's structure and ground state.", "A partly filled 5f shell has several states in r²SCAN, and a calculation can end in one that is up to 0.1 eV per atom above the lowest, with another gap and another ranking of the magnetic orders. An order of the 5f electrons can distort a crystal far more here than it really does: in our tests it strained a cubic one by 3.5%.", "The ground state's moments on neptunium are the spins alone, without the orbital moments that spin–orbit coupling brings. The real moments on neptunium, and their order, may be quite different, or they may vanish.", "r²SCAN puts the filled 5f levels of neptunium too high and the empty ones too low, so the real gap may be much wider than r²SCAN's.", "The ground state's two gaps alone don't show whether spin–orbit coupling has inverted the bands.", "r²SCAN can choose the wrong magnetic order, or give one to a crystal that really has none."], "caution": "Some of these results are doubtful; see the notes after them.", "structure": {"cell": {"a": 3.476, "b": 7.775, "c": 8.01, "alpha": 75.96, "beta": 89.6, "gamma": 86.82}, "sites": [["K", "2i", 0.2309, 0.1954, 0.2842], ["Fe", "2i", 0.2402, 0.0771, 0.901], ["Np", "2i", 0.2653, 0.6559, 0.3396], ["N", "2i", 0.1915, 0.165, 0.6604], ["N", "2i", 0.2731, 0.8447, 0.0466], ["N", "2i", 0.2915, 0.5253, 0.6384]], "relaxed_in": "r²SCAN", "starting_structure": "a calculated one from the Alexandria database"}, "values": {"electron_mass_mₑ": 1.9, "electron_masses_by_direction_mₑ": {"at 9° from the normal to the bc plane": 0.8, "at 8° from [01−1]": 3.8, "at 3° from [011]": 39}, "electron_density_of_states_mass_mₑ": 3.1, "effective_density_of_conduction_states_at_300_K_per_cm3": 1.3e+20, "distance_to_the_next_conduction_band_of_its_spin_eV": 0.72, "hole_mass_mₑ": 23, "hole_masses_by_direction_mₑ": {"at 15° from [1−11]": 13, "at 33° from a": 20, "at 3° from [011]": "over 50"}, "hole_density_of_states_mass_mₑ": 15, "effective_density_of_valence_states_at_300_K_per_cm3": 1.5e+21, "distance_to_the_next_valence_band_of_its_spin_eV": 0.0}, "ground_state": {"method": "r²SCAN", "program": "dft", "energy_above_hull_meV_per_atom": 38, "magnetic_order": "antiferromagnetic"}, "notes_on_the_results": {"notes": ["Holes: 12.6 mₑ at 15° from [1−11], 19.6 at 33° from a and 560 at 3° from [011], with a harmonic mean of 22.7. Their density-of-states mass, with all bands and valleys, is 15.1 mₑ. At the edge's own wavevector, the next band of its spin lies 0.06 eV lower. Among the states within 0.1 eV of the edge, that vertical distance falls to zero.", "The gap of these bands, 0.23 eV, is well under HSE06's, 0.98, so their edges may be other states than the real ones, or have other shapes.", "The real crystal may be a metal, without these band edges.", "The magnetic cell is twice as large as the crystal's primitive cell. That folds the bands, so the next band can be the same one, brought from another wavevector.", "The remaining notes are on the crystal's structure and ground state.", "The crystal's relaxation began in space group P2_1/m with 12 atoms in the primitive cell, and didn't keep that symmetry."], "on_the_method": {"known_error": "We have no test on magnets or on bands as narrow as its holes', whose masses depend strongly on the functional, and whose real carriers often hop as small polarons."}}, "run_times": {"this_property": ["r²SCAN single point with band energies, 5 runs (24 atoms, 96 k-points, spin-polarised): from 3.5 min (bands at 76 k-points) to 5.4 min (bands at 264 k-points) on 16 vCPUs (Intel Xeon), summing to 22 min.", "BoltzTraP2, band interpolation and Boltzmann transport (24 atoms, 14 bands, 585 irreducible k-points): 8 s on 4 vCPUs (AMD EPYC).", "Together these used 5.8 vCPU-hours."]}}